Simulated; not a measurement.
{"formula": "C2H10Li2N2O8S2", "space_group": "C2/c", "property": "phonon spectrum", "method": {"name": "harmonic phonons by finite displacements in r²SCAN+rVV10", "program": "The DFT code for the forces and phonopy 4.13 for the interpolation, with our own scripts for the force constants and sums", "known_error": "In our tests of r²SCAN on insulators without moments, the highest optical frequency at Γ, without any longitudinal shift, was typically 1.3% from the measured one (91 crystals) and the entropy at 298 K 1.2% (62), with nine in ten within about 6 and 4%, but one soft polar mode was 30% too low."}, "notes": ["The force constants are from frozen waves at 6 distinct wavevectors, on a superlattice that is at least 9 Å across.", "The LO–TO splitting is from Born charges and ε∞ found by perturbation theory with r²SCAN.", "The optical frequencies at Γ are without the shift of the longitudinal modes.", "The sums over the modes are given whether or not the crystal survives to each temperature, and leave out anharmonicity and thermal expansion.", "An instability between the calculated wavevectors could be missed, as could a weak one to a uniform strain.", "The Debye temperature is that of a Debye spectrum with the same mean frequency, and can lie far from the usual one, which rests on the sound waves.", "The dispersion's lines are in the reciprocal axes of the conventional cell, and run from Γ up to the wave that doubles the primitive cell. A point with * is interpolated, which is least sure for the lowest branches, and can make a real mode imaginary. At ζ = 0 the longitudinal modes have their shift for that direction. On a superlattice under 10 Å across, a low mode with * can be off by half or more, as one was in our test of HfVGe. Only the lowest and the highest modes are listed, and … stands for the rest.", "Wavevectors q are in the reciprocal axes of the conventional cell.", "The remaining notes are on the crystal's structure and ground state.", "The gap in r²SCAN+rVV10 is typically 20 to 30% too narrow, by our tests."], "caution": "Some of these results are doubtful; see the notes after them.", "structure": {"cell": {"a": 18.25, "b": 4.819, "c": 10.123, "beta": 99.85}, "sites": [["Li", "8f", 0.2469, 0.0544, 0.1494], ["C", "8f", 0.0127, 0.4904, 0.0753], ["O", "8f", 0.0883, 0.0312, 0.7872], ["O", "8f", 0.1592, 0.0262, 0.0133], ["O", "8f", 0.1639, 0.3658, 0.3674], ["O", "8f", 0.2234, 0.0637, 0.8225], ["N", "8f", 0.0948, 0.4855, 0.6068], ["H", "8f", -0.0024, 0.2912, 0.1148], ["H", "8f", 0.0111, 0.3424, 0.8726], ["H", "8f", 0.113, 0.2926, 0.5827], ["H", "8f", 0.1134, 0.4844, 0.2083], ["H", "8f", 0.1198, 0.3655, 0.0561], ["S", "8f", 0.1574, 0.0576, 0.3705]], "relaxed_in": "r²SCAN+rVV10", "starting_structure": "a measured one from the Crystallography Open Database"}, "values": {"has_imaginary_modes": false, "highest_frequency_cm-1": 3293, "optical_frequencies_at_gamma_cm-1": [76, 86, 90, 93, 94, 97, 100, 103, 107, 110, 113, 130, 133, 135, 138, 145, 147, 148, 149, 158, 162, 165, 178, 181, 188, 188, 192, 199, 204, 219, 222, 233, 240, 243, 243, 348, 358, 371, 388, 388, 400, 403, 410, 417, 420, 426, 431, 434, 440, 445, 449, 456, 460, 460, 469, 484, 488, 497, 508, 511, 523, 532, 545, 603, 603, 615, 618, 622, 626, 631, 640, 641, 644, 648, 648, 819, 832, 935, 938, 956, 958, 979, 980, 980, 981, 1028, 1029, 1052, 1052, 1054, 1057, 1062, 1070, 1071, 1072, 1075, 1075, 1079, 1111, 1122, 1144, 1189, 1201, 1212, 1219, 1245, 1260, 1272, 1285, 1366, 1368, 1369, 1377, 1397, 1401, 1449, 1456, 1513, 1523, 1526, 1530, 1579, 1581, 1583, 1586, 1637, 1644, 1645, 1648, 1668, 1669, 1671, 1673, 3036, 3039, 3047, 3050, 3091, 3092, 3112, 3113, 3163, 3165, 3170, 3191, 3217, 3222, 3227, 3229, 3268, 3271, 3272, 3273], "highest_longitudinal_frequency_at_gamma_cm-1": 3290, "frequencies_at_zone_boundary_cm-1": {"q = (1, 0, 0)": [38, 43, 71, 74, 74, 81, 85, 86, 95, 96, 103, 107, 109, 114, 125, 136, 141, 145, 146, 149, 149, 153, 160, 161, 166, 174, 183, 186, 188, 190, 208, 216, 217, 223, 228, 233, 244, 245, 348, 354, 371, 387, 389, 398, 406, 409, 420, 422, 429, 429, 435, 442, 447, 447, 457, 457, 462, 471, 482, 486, 487, 513, 517, 532, 536, 546, 602, 608, 614, 618, 622, 626, 631, 638, 643, 647, 650, 659, 819, 832, 935, 938, 957, 958, 978, 980, 981, 983, 1028, 1032, 1045, 1050, 1055, 1060, 1061, 1068, 1071, 1074, 1076, 1078, 1093, 1113, 1121, 1146, 1191, 1219, 1223, 1228, 1243, 1261, 1272, 1285, 1366, 1368, 1369, 1377, 1397, 1401, 1449, 1457, 1514, 1523, 1526, 1530, 1580, 1581, 1588, 1589, 1638, 1643, 1644, 1650, 1668, 1669, 1671, 1673, 3036, 3039, 3047, 3050, 3091, 3092, 3112, 3114, 3168, 3169, 3171, 3186, 3222, 3222, 3225, 3231, 3271, 3271, 3272, 3274], "q = (0, 0, 1/2)": [52, 52, 52, 52, 85, 85, 91, 91, 99, 99, 114, 114, 117, 117, 128, 128, 134, 134, 142, 142, 151, 151, 157, 157, 170, 170, 173, 173, 195, 195, 211, 211, 222, 222, 234, 234, 243, 243, 354, 354, 388, 388, 402, 402, 414, 414, 419, 419, 427, 427, 438, 438, 445, 445, 457, 457, 469, 469, 490, 490, 504, 504, 516, 516, 541, 541, 605, 605, 617, 617, 625, 625, 639, 639, 642, 642, 648, 648, 826, 826, 936, 936, 957, 957, 980, 980, 981, 981, 1029, 1029, 1052, 1052, 1064, 1064, 1064, 1064, 1070, 1070, 1074, 1074, 1110, 1110, 1139, 1139, 1202, 1202, 1220, 1220, 1251, 1251, 1279, 1279, 1367, 1367, 1373, 1373, 1399, 1399, 1453, 1453, 1517, 1517, 1530, 1530, 1581, 1581, 1583, 1583, 1644, 1644, 1646, 1646, 1668, 1668, 1672, 1672, 3037, 3037, 3049, 3049, 3091, 3091, 3113, 3113, 3167, 3167, 3189, 3189, 3224, 3224, 3229, 3229, 3272, 3272, 3273, 3273], "q = (1, 0, 1/2)": [57, 57, 66, 66, 69, 69, 83, 83, 102, 102, 110, 110, 120, 120, 128, 128, 139, 139, 146, 146, 148, 148, 159, 159, 167, 167, 183, 183, 189, 189, 208, 208, 227, 227, 233, 233, 240, 240, 351, 351, 388, 388, 393, 393, 416, 416, 418, 418, 430, 430, 437, 437, 443, 443, 458, 458, 467, 467, 491, 491, 503, 503, 516, 516, 545, 545, 604, 604, 616, 616, 624, 624, 638, 638, 640, 640, 653, 653, 826, 826, 936, 936, 957, 957, 979, 979, 982, 982, 1029, 1029, 1049, 1049, 1055, 1055, 1067, 1067, 1073, 1073, 1076, 1076, 1116, 1116, 1132, 1132, 1203, 1203, 1219, 1219, 1255, 1255, 1279, 1279, 1367, 1367, 1373, 1373, 1399, 1399, 1452, 1452, 1517, 1517, 1530, 1530, 1582, 1582, 1584, 1584, 1640, 1640, 1649, 1649, 1668, 1668, 1672, 1672, 3037, 3037, 3049, 3049, 3091, 3091, 3113, 3113, 3165, 3165, 3185, 3185, 3222, 3222, 3229, 3229, 3270, 3270, 3275, 3275], "q = (1/2, 1/2, 0)": [82, 83, 83, 96, 100, 102, 103, 106, 111, 113, 118, 122, 124, 125, 129, 133, 140, 140, 144, 148, 150, 152, 159, 161, 169, 169, 172, 180, 188, 189, 192, 194, 212, 214, 221, 226, 234, 251, 345, 351, 379, 380, 385, 385, 417, 418, 424, 424, 435, 439, 441, 444, 456, 459, 460, 466, 470, 470, 485, 489, 497, 499, 503, 505, 533, 533, 602, 603, 615, 616, 632, 632, 639, 639, 644, 646, 651, 652, 826, 838, 937, 938, 961, 961, 978, 980, 981, 985, 1027, 1028, 1053, 1056, 1064, 1065, 1067, 1067, 1076, 1078, 1091, 1103, 1109, 1124, 1125, 1137, 1196, 1200, 1202, 1209, 1237, 1254, 1275, 1300, 1369, 1374, 1375, 1380, 1395, 1396, 1446, 1453, 1500, 1515, 1519, 1524, 1573, 1576, 1576, 1579, 1637, 1640, 1644, 1646, 1678, 1680, 1681, 1686, 3035, 3039, 3047, 3049, 3092, 3093, 3113, 3115, 3161, 3167, 3171, 3178, 3211, 3214, 3218, 3224, 3285, 3286, 3291, 3292], "q = (1/2, 1/2, 1/2)": [84, 86, 92, 95, 95, 101, 107, 108, 113, 114, 115, 120, 122, 124, 133, 133, 139, 142, 148, 151, 153, 154, 158, 158, 163, 168, 172, 180, 186, 189, 191, 192, 215, 215, 219, 220, 241, 241, 347, 348, 372, 373, 394, 394, 419, 420, 420, 420, 437, 438, 440, 442, 457, 461, 462, 465, 473, 477, 485, 488, 489, 491, 511, 512, 530, 530, 603, 603, 615, 615, 635, 636, 636, 637, 644, 645, 652, 653, 832, 832, 938, 938, 961, 961, 978, 981, 982, 983, 1028, 1028, 1058, 1061, 1062, 1067, 1067, 1069, 1071, 1077, 1093, 1100, 1102, 1125, 1125, 1138, 1194, 1200, 1203, 1207, 1245, 1246, 1288, 1289, 1372, 1372, 1377, 1377, 1395, 1395, 1449, 1450, 1505, 1505, 1523, 1523, 1573, 1575, 1577, 1579, 1638, 1639, 1645, 1645, 1679, 1680, 1683, 1684, 3037, 3037, 3048, 3048, 3093, 3093, 3114, 3114, 3163, 3165, 3174, 3175, 3212, 3213, 3220, 3222, 3288, 3288, 3289, 3289]}, "dispersion_cm-1": {"(ζ, 0, 0)": {"ζ = 0": [0, 0, 0, 76, 86, 90, 94, 97, 97, 100, 103, 110, 111, 113, 130, 133, 135, "…", 3229, 3271, 3271, 3272, 3273], "ζ = 1/2*": [25, 27, 44, 75, 84, 86, 90, 90, 95, 96, 103, 108, 110, 117, 128, "…", 3230, 3271, 3271, 3272, 3274], "ζ = 1": [38, 43, 71, 74, 74, 81, 85, 86, 95, 96, 103, 107, 109, 114, 125, "…", 3231, 3271, 3271, 3272, 3274]}, "(0, ζ, 0)": {"ζ = 0": [0, 0, 0, 76, 86, 90, 93, 94, 97, 103, 103, 107, 110, 114, 130, 133, 135, "…", 3237, 3268, 3271, 3273, 3290], "ζ = 1/2*": [81, 84, 85, 94, 97, 100, 105, 110, 112, 112, 118, 119, 123, 126, 131, "…", 3224, 3285, 3287, 3291, 3292], "ζ = 1": [38, 43, 71, 74, 74, 81, 85, 86, 95, 96, 103, 107, 109, 114, 125, "…", 3231, 3271, 3271, 3272, 3274]}, "(0, 0, ζ)": {"ζ = 0": [0, 0, 0, 76, 86, 90, 94, 94, 97, 100, 103, 108, 110, 113, 130, 135, 135, 138, "…", 3229, 3271, 3272, 3273, 3273], "ζ = 1/4*": [27, 27, 49, 71, 72, 86, 91, 98, 100, 103, 106, 107, 115, 120, 128, "…", 3228, 3229, 3271, 3272, 3273, 3273], "ζ = 1/2": [52, 52, 52, 52, 85, 85, 91, 91, 99, 99, 114, 114, 117, 117, 128, 128, 134, 134, 142, 142, 151, 151, 157, 157, 170, 170, 173, 173, 195, 195, "…", 3189, 3189, 3224, 3224, 3229, 3229, 3272, 3272, 3273, 3273]}}, "density_of_states": {"bin_width_cm-1": 200, "percent_of_modes": [20, 8, 14, 8, 6, 11, 8, 7, 5, 0, 0, 0, 0, 0, 0, 8, 5]}, "mean_frequency_cm-1": 1041, "mean_frequency_by_element_cm-1": {"Li": 435, "C": 820, "O": 500, "N": 726, "H": 1774, "S": 677}, "debye_temperature_of_the_mean_frequency_K": 1996, "widest_gap_cm-1": 1349, "branch_groups": [{"branches": 38, "range_cm-1": [0, 264], "kinetic_energy_percent": {"O": 50, "N": 15, "C": 12, "S": 11, "H": 10}}, {"branches": 2, "range_cm-1": [345, 358], "kinetic_energy_percent": {"N": 44, "H": 29, "C": 20}}, {"branches": 26, "range_cm-1": [371, 546], "kinetic_energy_percent": {"Li": 39, "O": 37, "H": 16}}, {"branches": 12, "range_cm-1": [601, 661], "kinetic_energy_percent": {"O": 74, "S": 19}}, {"branches": 2, "range_cm-1": [819, 838], "kinetic_energy_percent": {"H": 93}}, {"branches": 2, "range_cm-1": [935, 938], "kinetic_energy_percent": {"C": 48, "H": 40, "N": 10}}, {"branches": 2, "range_cm-1": [956, 961], "kinetic_energy_percent": {"H": 81, "C": 10}}, {"branches": 4, "range_cm-1": [978, 985], "kinetic_energy_percent": {"O": 93}}, {"branches": 2, "range_cm-1": [1027, 1032], "kinetic_energy_percent": {"C": 44, "N": 38, "H": 15}}, {"branches": 14, "range_cm-1": [1045, 1153], "kinetic_energy_percent": {"O": 32, "H": 29, "S": 25}}, {"branches": 6, "range_cm-1": [1189, 1261], "kinetic_energy_percent": {"O": 36, "S": 28, "H": 22}}, {"branches": 2, "range_cm-1": [1272, 1300], "kinetic_energy_percent": {"H": 60, "C": 28}}, {"branches": 4, "range_cm-1": [1366, 1380], "kinetic_energy_percent": {"H": 87}}, {"branches": 2, "range_cm-1": [1395, 1401], "kinetic_energy_percent": {"H": 76, "C": 17}}, {"branches": 2, "range_cm-1": [1446, 1457], "kinetic_energy_percent": {"H": 69, "C": 29}}, {"branches": 4, "range_cm-1": [1500, 1530], "kinetic_energy_percent": {"H": 93}}, {"branches": 4, "range_cm-1": [1573, 1590], "kinetic_energy_percent": {"H": 88, "N": 11}}, {"branches": 4, "range_cm-1": [1637, 1650], "kinetic_energy_percent": {"H": 96}}, {"branches": 4, "range_cm-1": [1668, 1686], "kinetic_energy_percent": {"H": 97}}, {"branches": 2, "range_cm-1": [3035, 3039], "kinetic_energy_percent": {"H": 95}}, {"branches": 2, "range_cm-1": [3047, 3051], "kinetic_energy_percent": {"H": 95}}, {"branches": 2, "range_cm-1": [3091, 3093], "kinetic_energy_percent": {"H": 90, "C": 10}}, {"branches": 2, "range_cm-1": [3112, 3115], "kinetic_energy_percent": {"H": 90, "C": 10}}, {"branches": 4, "range_cm-1": [3161, 3192], "kinetic_energy_percent": {"H": 94}}, {"branches": 4, "range_cm-1": [3211, 3237], "kinetic_energy_percent": {"H": 94}}, {"branches": 4, "range_cm-1": [3268, 3293], "kinetic_energy_percent": {"H": 92}}], "zero_point_energy_meV_per_atom": 193.5, "vibrational_free_energy_meV_per_atom": {"50 K": 193, "100 K": 192, "200 K": 187, "298 K": 177, "600 K": 127, "1000 K": 21}, "vibrational_entropy_J_per_K_mol_atoms": {"50 K": 0.9, "100 K": 3.1, "200 K": 7.4, "298 K": 11.1, "600 K": 20.6, "1000 K": 29.9}, "isochoric_heat_capacity_J_per_K_mol_atoms": {"50 K": 1.9, "100 K": 4.5, "200 K": 8.1, "298 K": 10.8, "600 K": 16.4, "1000 K": 19.9}, "isochoric_specific_heat_at_298_K_J_per_g_K": 1.05, "mean_on_site_force_constant_N_per_m": {"Li": 83, "C": 848, "O": 360, "N": 985, "H": 248, "S": 1245}, "rms_displacement_along_one_axis_at_298_K_Å": {"Li": 0.125, "C": 0.13, "O": 0.129, "N": 0.123, "H": 0.188, "S": 0.1}, "rms_displacement_along_one_axis_at_0_K_Å": {"Li": 0.082, "C": 0.07, "O": 0.067, "N": 0.067, "H": 0.136, "S": 0.046}, "rms_displacement_by_axis_at_298_K_Å": {"Li": {"a": 0.124, "b": 0.126, "c": 0.125}, "C": {"a": 0.125, "b": 0.152, "c": 0.11}, "O": {"a": 0.134, "b": 0.125, "c": 0.125}, "N": {"a": 0.126, "b": 0.129, "c": 0.114}, "H": {"a": 0.183, "b": 0.206, "c": 0.178}, "S": {"a": 0.106, "b": 0.098, "c": 0.094}}}, "ground_state": {"method": "r²SCAN+rVV10", "program": "dft", "energy_above_hull_meV_per_atom": 52, "magnetic_order": "none"}, "notes_on_the_results": {"notes": ["The zone's boundary is listed only where a wave doubles the cell. The softest mode there has 54% of its kinetic energy on O and 27% on S, and moves the atoms mostly along b. H moves furthest.", "The displacements are rough, since they rest on long waves that slide layers, chains or molecules past one another."]}, "run_times": {"this_property": ["r²SCAN+rVV10 single point, 352 runs: from 8 s (52 atoms, 48 k-points) to 81 s (104 atoms, 24 k-points) on 16 vCPUs, summing to 2.5 h.", "r²SCAN DFPT permittivity and Born charges with their ground state (52 atoms, 25 k-points, further k-points of its own for the field's response): 41 s on 16 vCPUs (Intel Xeon).", "phonopy, phonon spectrum and thermal properties from given force constants (52 atoms): 97 s on 4 vCPUs (Intel Xeon).", "phonopy, phonon density of states from given force constants (52 atoms): 33 s on 4 vCPUs (Intel Xeon).", "phonopy, phonon dispersion from given force constants (52 atoms): 3 s on 4 vCPUs (Intel Xeon).", "Together these used 40 vCPU-hours."]}}